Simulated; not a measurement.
{"formula": "UO", "space_group": "Fm-3m", "property": "relaxed structure and ground state", "method": {"name": "vdW-DF3-opt2", "program": "VASP 6.6.1", "in_general": "The crystal is relaxed with density functional theory in VASP, a plane-wave PAW code, using vdW-DF3-opt2, a nonlocal van der Waals functional, with spin. DFT starts from a learned potential's guess (PET-MAD or PET-OMat) where that lies near the starting structure, and from the starting structure too where the guess goes far. A few collinear magnetic orders are tried wherever a moment survives, and the relaxation keeps the starting symmetry unless such an order lowers it. All this is at 0 K, for perfectly ordered crystals, without zero-point energy, spin–orbit coupling or a Hubbard U. VASP gives the energies, forces and stresses, and our own optimiser moves the atoms and the cell, with the stress corrected for the finite cutoff.", "caveats": ["The moments on uranium are the spins alone, without the orbital moment, which opposes the spin and is usually as large or larger. The real moments on uranium, and their order, may be quite different, and in many such metals they vanish.", "Spin–orbit coupling, which is left out, splits the 5f bands of uranium, and DFT can miss strong correlation in them, so the real states at the Fermi level may be quite different.", "A partly filled f shell can have several states, which VASP didn't search, so this one may not be the lowest. We haven't tested this functional against measurements on such crystals.", "The ground state's runs didn't search the filling of the open d or f shell, so a state of lower energy, perhaps with a gap, may have been missed.", "Rock-salt UO is known only with some C or N in place of O. This is the ideal pure compound."]}, "notes": ["The moments on uranium are the spins alone, without the orbital moment, which opposes the spin and is usually as large or larger. The real moments on uranium, and their order, may be quite different, and in many such metals they vanish.", "Uranium has no stable isotope, so this crystal is radioactive.", "A partly filled f shell can have several states, which VASP didn't search, so this one may not be the lowest. We haven't tested this functional against measurements on such crystals."], "structure": {"cell": {"a": 4.831}, "sites": [["U", "4a", 0, 0, 0], ["O", "4b", 0.5, 0.5, 0.5]], "relaxed_in": "vdW-DF3-opt2", "starting_structure": "a calculated one from the Materials Project", "before_relaxation": {"space_group": "Fm-3m", "cell": {"a": 4.863}, "sites": [["U", "4a", 0, 0, 0], ["O", "4b", 0.5, 0.5, 0.5]]}}, "values": {"volume_Å3_per_atom": 14.09, "density_g_per_cm3": 14.97, "formation_energy_eV_per_atom": -2.429, "band_gap_eV": 0.0, "magnetic_order": "ferromagnetic", "net_spin_moment_μB_per_formula_unit": 1.9, "largest_atomic_spin_moment_μB": 1.52}, "notes_on_the_results": {"notes": ["Relaxed UO: space group Fm-3m, 2 atoms in the primitive cell, 14.09 Å³ per atom, 14.97 g/cm³", "Neighbours: U has 6 O at 2.42 Å [UO₆ octahedron]. O has 6 U at 2.42 Å. The shortest U–U distance is 3.42 Å.", "Formation energy: −2.429 eV per atom, from α-U (space group Cmcm) and O₂ molecules.", "Magnetism: ferromagnetic, with a net moment of 1.90 μB per formula unit (μ₀M = 0.787 T). The pairs that O bridges at over 140° are U–O–U at 4.83 Å (180°). The moments within atomic spheres, whose radii are about 0.4 of each atom's shortest bond and so grow with it, are U 1.52, O −0.04 μB.", "This is the lowest state found from 15 collinear starts. On the structure relaxed from parallel spins, rougher runs with fewer k-points give the states these energies in meV per U, by the share of U–U pairs that are opposed: parallel, 0; 1/4 at 3.42 Å and half at 4.84 Å, +32; half at 3.42 Å and all at 4.84 Å, +40; 1/3 at 3.42 Å and 1/3 at 4.84 Å, +42. With each relaxed and with the full k-points, the best other state lies 6.6 meV per U higher. The list leaves out further states, from +84 up.", "Band gap (vdW-DF3-opt2): none, so it is a metal. The density of states at the Fermi level, averaged over about 0.1 eV, is 2.09 per eV per atom. Its spin polarisation is 71%, in favour of the majority spin. Spin–orbit coupling, which is left out, splits the 5f bands of uranium, and DFT can miss strong correlation in them, so the real states at the Fermi level may be quite different."]}, "run_times": {"this_calculation": ["The learned potential PET-OMat, first guess at the structure, which DFT may not use (2 atoms): 12 s on 4 vCPUs (AMD EPYC).", "VASP, vdW-DF3-opt2 single point, 18 runs: from 11 s (2 atoms, 8×8×8 k-mesh, light settings) to 3.4 min (8 atoms, 1,024 k-points, spin-polarised) on 16 vCPUs, summing to 13 min.", "The learned potential PET-OMat, finite-difference Hessian to precondition DFT's relaxation, 8 runs: from 10 s (2 atoms) to 12 s (8 atoms) on 4 vCPUs (AMD EPYC), summing to 85 s.", "VASP, vdW-DF3-opt2 relaxation, 8 runs (spin-polarised): from 63 s (2 atoms, 12×12×12 k-mesh, 3 steps) to 12 min (8 atoms, 1,024 k-points, 4 steps) on 16 vCPUs, summing to 39 min.", "VASP, vdW-DF3-opt2 single point with band energies (2 atoms, 16×16×16 k-mesh, bands at 132 k-points, spin-polarised): 44 s on 16 vCPUs (AMD EPYC).", "Together these used 14 vCPU-hours."]}}